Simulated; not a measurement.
{"formula": "YScGeO5", "space_group": "C2/c", "property": "band gap under pressure", "method": {"name": "r²SCAN, from cells of slightly less and more volume with the shape and atoms relaxed, at 0 K", "program": "dft", "known_error": "In our tests of r²SCAN on nine mostly stiff crystals without moments, the gap's dE/d ln V was on average 1.0 eV from the measured one and its dE/dP 7 meV per GPa, though a soft crystal's error per GPa can be many times that."}, "notes": ["The remaining notes are on the crystal's structure and ground state.", "The gap in r²SCAN is typically 20 to 30% too narrow, by our tests."], "caution": "Some of these results are doubtful; see the notes after them.", "structure": {"cell": {"a": 6.731, "b": 9.06, "c": 7.179, "beta": 112.46}, "sites": [["Y", "4e", 0, 0.3275, 0.25], ["Sc", "4a", 0, 0, 0], ["Ge", "4e", 0, 0.6734, 0.25], ["O", "4e", 0, 0.0949, 0.25], ["O", "8f", 0.1213, 0.2156, 0.6225], ["O", "8f", 0.1705, 0.4493, 0.9287]], "relaxed_in": "r²SCAN", "starting_structure": "a calculated one from the Alexandria database"}, "values": {"gap_slope_with_pressure_meV_per_GPa": 31.5, "gap_slope_with_log_volume_eV": -3.64, "least_direct_gap_slope_with_log_volume_eV": -3.64, "hydrostatic_bulk_modulus_GPa": 116}, "ground_state": {"method": "r²SCAN", "program": "dft", "energy_above_hull_meV_per_atom": 69, "band_gap_eV": 4.31, "magnetic_order": "none"}, "notes_on_the_results": {"notes": ["With 2% less and more volume (steps of 0.02 in ln V), and the shape and atoms relaxed, the pressure changes by +2.42 and −2.20 GPa, which is a bulk modulus of 116 GPa. Each 1% of volume changes a by 0.45%, b by 0.16% and c by 0.49%, and the angles too.", "The r²SCAN gap changes by +71 meV when squeezed and by −74 meV when stretched, so dE/d ln V is −3.64 eV and dE/dP is 31.5 meV per GPa.", "The gap stays direct, so the least direct gap has nearly the same slope.", "A small strain leads to a lower energy, so the structure may be unstable, and these results are for it with its symmetry kept."]}, "run_times": {"this_property": ["r²SCAN relaxation in a fixed cell, 7 runs (16 atoms, 192 k-points): from 12 s (3 steps) to 25 s (5 steps) on 16 vCPUs (AMD EPYC), summing to 2.0 min.", "r²SCAN single point with band energies, 3 runs (16 atoms, 48 k-points, bands at 58 k-points): 6 to 7 s each on 16 vCPUs (AMD EPYC), summing to 19 s.", "Together these used 37 vCPU-minutes."]}}